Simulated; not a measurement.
{"material": "amorphous Ta₀.₉Si₀.₁O₂.₄₅ on monolayer MoTe₂", "family": "amorphous insulators on monolayer channels", "design": {"channel": "MoTe2", "host": "Ta", "guest": "Si", "share": 0.1, "nitrogen": 0}, "what": "band alignment of amorphous Ta₀.₉Si₀.₁O₂.₄₅ and monolayer MoTe₂, as the mean of 16 stacks", "method": "A stack is periodic, with one perfect trigonal prismatic sheet of 12 formula units between the two faces of a film of the insulator. The film was melted and quenched alone by the learned potential PET-MAD, with every mass set to 25 u, and four hydrogens on each face, which extra anions balance (two H₂O in an oxide). Restraints kept it within 21 Å, the anions apart, and each hydrogen on an anion near its face. That potential, with D3's dispersion, laid the sheet on the film and set the stack's height. Then r²SCAN+rVV10 relaxed its atoms for up to about eight steps at Γ, and r²SCAN at one other k-point lined up the sheet and the film's middle by the potentials at their atoms. The insulator's edges are medians over 6 cells of the glass alone, which PET-MAD quenched and r²SCAN relaxed. They are from PBE0 with 1/ε∞ of exact exchange, in one snapshot of PET-MAD's zero-point and 300 K vibrations. The sheet is cut from the 2H crystal, as r²SCAN+rVV10 relaxes that. Its edges are the free sheet's in HSE06, each moved as spin–orbit coupling moves r²SCAN's. The code is our DFT code, but for the crystal, the spin–orbit shifts and the glass's ε∞, which are VASP's. The optical permittivity is from r²SCAN in VASP.", "check_against_measurements": {"summary": "This method failed its check, against 20 barriers for holes by photoemission on MoS₂ and WS₂ of one or more layers. A change of insulator was 1.31 eV off (root mean square), where 0.5 was allowed and predicting no change gives 1.28. The values were 1.0 eV off, and the worst, one each of TiO₂ and ZnO, 2.5 eV. Three changes of channel on silica were 0.95 eV off, against 0.57. Six conduction edges by internal photoemission were from 0.4 eV too low to 1.4 eV too high. These figures are from before hydrogen was tethered to the anions in the melt. The channel's gap, which the barrier for electrons subtracts, is unchecked, as are the density, the permittivity and the bonds.", "properties": {}}, "caveats": ["The barriers rest on the dipoles of the film's faces, which the potential and the assumed amount of hydrogen set, and the standard errors leave that out. The potential feels no long-range field, and nothing keeps a film unpolarised. So a stack's barriers are for the film's middle, between faces whose own can differ by 2 eV. An insulator that is grown on a sheet may meet it quite differently, and its screening of the sheet's gap isn't included.", "A stack has a gap if r²SCAN gives it over 0.3 eV at its one k-point. The others are averaged in, and the mean is unsound if they are the majority.", "By our own rule, a cell is partly crystallised if its cations' strongest Bragg peak is over half a perfect crystal's. Glassy ones have 0.15 to 0.4 of it, and some lie between.", "The hybrid's gaps of these glasses can miss those of real films by about 2 eV either way. Silica's is 9.9 eV against a measured 8.9 (Afanas'ev and Stesmans, 2000).", "The quick quench leaves defects in some films, such as molecules of water, or silicon with under four anions."], "percent_of_stacks_with_a_gap": 93.75, "channel_gap_ev": 1.373, "values": {"electron_barrier_ev": 0.47, "hole_barrier_ev": 3.946, "insulator_gap_ev": 5.788, "density_g_cm3": 6.318, "optical_permittivity": 3.67}, "standard_errors_of_sampling": {"electron_barrier_ev": 0.125, "hole_barrier_ev": 0.138, "insulator_gap_ev": 0.099, "density_g_cm3": 0.138, "optical_permittivity": 0.089}, "standard_deviation_between_stacks_ev": 0.477, "with_the_glass_edges_from": {"r2scan": {"electron_barrier_ev": -0.258, "hole_barrier_ev": 2.923}, "hse06": {"electron_barrier_ev": 0.121, "hole_barrier_ev": 3.615}, "dielectric_dependent_pbe0_at_rest": {"electron_barrier_ev": 0.542, "hole_barrier_ev": 4.148}}, "partly_crystallised_but_counted_with_the_rest": {"stacks": "0 of 16", "cells_of_the_glass": "0 of 6"}, "estimate_for_four_sheets": {"how": "No such stack was calculated. Four free sheets' edges are placed by the potentials at their outermost sheet's atoms, in the monolayer's line-up. They are from a 6×6 k-mesh, which can widen the gap by about 0.1 eV.", "electron_barrier_ev": 0.49, "hole_barrier_ev": 3.939, "channel_gap_ev": 1.36}, "definitions": "The barrier for holes is the channel's valence edge less the insulator's, and that for electrons is the insulator's conduction edge less the channel's. By our own rule, the glass's valence edge passes over one filled level for every 20 anions, which in oxides usually puts it 0.2 to 0.7 eV under the highest, and with nitrogen can put it further. Its conduction edge passes over up to as many empty levels that are spread over fewer than ten atoms.", "run_times": ["r²SCAN and HSE06 on the channel in our DFT code, 2 runs (3 to 12 atoms): 17 to 235 s each on 16 vCPUs (AMD EPYC, Intel Xeon).", "melt, quench and vibrations of the glass with PET-MAD, 6 runs (100 atoms): 1,555 to 1,980 s each on 4 vCPUs (AMD EPYC).", "r²SCAN relaxation of the glass in our DFT code, 6 runs (100 atoms): 198 to 371 s each on 16 vCPUs (AMD EPYC, Intel Xeon).", "levels of the glass in our DFT code, once with HSE06 and twice with dielectric-dependent PBE0, 6 runs (100 atoms): 230 to 503 s each on 16 vCPUs (AMD EPYC, Intel Xeon).", "melt and quench of the film with PET-MAD, 16 runs (150 atoms): 1,159 to 2,894 s each on 4 vCPUs (AMD EPYC, Intel Xeon).", "relaxation of the sheet on the film with PET-MAD and D3, 16 runs (186 atoms): 396 to 979 s each on 4 vCPUs (AMD EPYC, Intel Xeon).", "r²SCAN+rVV10 relaxation of the stack in our DFT code, 16 runs (186 atoms): 117 to 529 s each on 16 vCPUs (AMD EPYC, Intel Xeon)."]}